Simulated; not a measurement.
{"formula": "MnHBr4", "space_group": "P-1", "property": "electric field gradients and quadrupole couplings", "method": {"name": "r²SCAN+U+rVV10 (U = 1.7 eV on Mn)", "program": "our DFT code", "known_error": "In our tests on 74 crystals, none a known magnet or with a U, 83 quadrupole couplings lay typically 10% from the measured ones, but small ones can be far off, and in four salts with nearly degenerate d orbitals Fe's Mössbauer splittings were mostly 1.6 to 3 times too large."}, "notes": ["The gradients are for atoms at rest. Vzz is the tensor's principal value of largest size. A coupling is the size of eQVzz/h, for the isotope's tabulated quadrupole moment Q (Stone, IAEA, INDC(NDS)-0833, 2021). A site's number counts its element's sites in the structure's order.", "The gradients are those of the magnetic state, whose order, uneven filling of the orbitals or slight distortion can give a site a gradient or an asymmetry that the structure's symmetry forbids. Where it makes a site's atoms differ, the largest is given. An NQR line leaves out the hyperfine field of that order, which would split it.", "Our tests had no ²H.", "The remaining notes are on the crystal's structure and ground state.", "In our tests on five chlorides and bromides, the gap in r²SCAN with a U was up to 1.5 eV too narrow.", "r²SCAN+U+rVV10 can choose the wrong magnetic order, or give one to a crystal that really has none."], "caution": "The crystal's structure or ground state is in some doubt; see the notes after the results.", "values": {"sites": {"Mn": {"Vzz_1e21_V_per_m2": 0.28, "asymmetry": 0.42, "isotope": "55Mn", "quadrupole_coupling_size_MHz": 2.26, "highest_NQR_line_MHz": 0.656}, "H": {"Vzz_1e21_V_per_m2": 1.22, "asymmetry": 0.01, "isotope": "2H", "quadrupole_coupling_size_MHz": 0.084, "highest_NQR_line_MHz": 0.063}, "Br1": {"Vzz_1e21_V_per_m2": 31.8, "asymmetry": 0.69, "Vzz_axis": "towards a neighbouring Mn", "isotope": "79Br", "quadrupole_coupling_size_MHz": 237, "highest_NQR_line_MHz": 128}, "Br2": {"Vzz_1e21_V_per_m2": -31.0, "asymmetry": 0.31, "Vzz_axis": "at 90° to its shortest bond (to Mn)", "isotope": "79Br", "quadrupole_coupling_size_MHz": 231, "highest_NQR_line_MHz": 118}, "Br3": {"Vzz_1e21_V_per_m2": 50.3, "asymmetry": 0.33, "Vzz_axis": "towards a neighbouring H", "isotope": "79Br", "quadrupole_coupling_size_MHz": 375, "highest_NQR_line_MHz": 191}, "Br4": {"Vzz_1e21_V_per_m2": 36.6, "asymmetry": 0.45, "Vzz_axis": "at 68° to the line to its nearest atom, an H", "isotope": "79Br", "quadrupole_coupling_size_MHz": 273, "highest_NQR_line_MHz": 141}}}, "structure": {"cell": {"a": 6.1, "b": 6.407, "c": 7.791, "alpha": 86.12, "beta": 86.53, "gamma": 87.37}, "sites": [["Mn", "2i", 0.0108, 0.2561, 0.377], ["H", "2i", 0.4524, 0.7819, 0.8556], ["Br", "2i", 0.2324, 0.4321, 0.63], ["Br", "2i", 0.2361, 0.9219, 0.3905], ["Br", "2i", 0.2491, 0.9183, 0.8743], ["Br", "2i", 0.2534, 0.4033, 0.1465]], "relaxed_in": "r²SCAN+U+rVV10 (U = 1.7 eV on Mn)", "starting_structure": "a calculated one from the Alexandria database"}, "ground_state": {"method": "r²SCAN+U+rVV10", "program": "our DFT code", "energy_above_hull_meV_per_atom": 62, "magnetic_order": "antiferromagnetic"}, "repeats": [{"of": "a calculation of field gradients", "report": ["Electric field gradients at Br, by VASP in r²SCAN+U+rVV10, for the crystal at rest. Vzz is the tensor's principal value of largest size, in 10²¹ V/m², and η its asymmetry. C_Q is the size of eQVzz/h, for ⁷⁹Br, which has spin 3/2 and Q = +308.7 mb. Every atom is held where it was in our DFT code's calculation of the field gradients.", "Br1: Vzz = +30.1 towards a neighbouring Mn and η = 0.74, so ⁷⁹Br has C_Q = 224 MHz and its NQR line at 122 MHz.", "Br2: Vzz = −29.6 at 90° to its shortest bond (to Mn) and η = 0.31, so ⁷⁹Br has C_Q = 221 MHz and its NQR line at 112 MHz.", "Br3: Vzz = +49.6 towards a neighbouring H and η = 0.35, so ⁷⁹Br has C_Q = 371 MHz and its NQR line at 189 MHz.", "Br4: Vzz = +34.7 at 68° to its shortest bond (to H) and η = 0.46, so ⁷⁹Br has C_Q = 259 MHz and its NQR line at 134 MHz.", "Of these sites Br3 counts, since its gradient is the largest.", "Vzz at other sites: Mn +0.37, H +1.20.", "VASP can't search for the lowest filling of the d orbitals, so it was started from the one that our DFT code found, and kept that.", "In our tests in r²SCAN, gradients of over 10²¹ V/m² differed between the two codes by 2.5% in the median, and by 14% or more at one site in ten.", "The number of sites follows from the structure, which the repeat holds, so it isn't checked."], "run_times": {"this_calculation": ["Our DFT code, r²SCAN+U+rVV10 single point, 3 runs (48 atoms, spin-polarised): from 36 s (12 k-points) to 2.4 min (45 k-points) on 16 vCPUs (Intel Xeon), summing to 4.1 min.", "Our DFT code, r²SCAN+U+rVV10 search for the lowest filling of the orbitals (48 atoms, 2 k-points, spin-polarised, light settings): 41 s on 16 vCPUs (Intel Xeon)."]}}], "notes_on_the_results": {"notes": ["By Löwdin's projections, Br1's p orbital along the axis of Vzz holds 1.63 electrons, and the two across it 1.90 each on average; Br3's p orbital along the axis of Vzz holds 1.39 electrons, and the two across it 1.94 each on average; Br4's p orbital along the axis of Vzz holds 1.60 electrons, and the two across it 1.89 each on average. These counts move charge from anions to cations, so they compare only between sites with like neighbours, and to about 0.03 electron. In our tests such counts followed large changes of a gradient, but not always those of about 10%.", "The remaining notes are on the crystal's structure and ground state.", "The crystal's relaxation began in space group C2/c with 12 atoms in the primitive cell, and didn't keep that symmetry.", "Against the structure on which the magnetic orders were first compared, the lowest one's relaxation strains the crystal by up to 19.3% and shifts atoms by up to 1.10 Å.", "The electrons with a U may settle in several states, and this is the lowest that a search found in this cell."]}, "run_times": {"this_property": ["Our DFT code, r²SCAN+U+rVV10 single point with electric field gradients (48 atoms, 84 k-points, spin-polarised): 21 min on 16 vCPUs (Intel Xeon).", "Our DFT code, r²SCAN+U+rVV10 single point (48 atoms, 84 k-points, spin-polarised): 12 min on 32 vCPUs (Intel Xeon).", "Together these used 12 vCPU-hours."]}}